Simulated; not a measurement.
{"formula": "AgTe2Se3", "space_group": "Immm", "property": "relaxed structure and formation energy", "method": {"name": "r²SCAN+rVV10", "program": "dft", "known_error": "On layered crystals in our tests, it missed measured formation enthalpies by 0.08 eV per atom and volumes by 1.9% on average. Its competing phases and elements may have used any of our builds. Put on one zero, their energies agreed within 0.13 meV per atom in nine of ten, but about one magnetic run in fifty ended in another state."}, "notes": ["A learned potential took the relaxation's first steps, and DFT finished it. No distortion of lower symmetry was looked for, except any that an order of spins or orbitals brings, so the crystal may be unstable against one.", "The values with spin–orbit coupling rest on a further run, with no atom moved. All the others leave it out.", "The hull is built from a list of measured and predicted phases of these elements, in the same method. Most of those were relaxed by a learned potential and then loosely by DFT, which in a few left the potential's cell as it was.", "In our tests the cohesive energies of 22 transition metals missed by 0.4 eV per atom on average, and a compound carries its elements' errors in proportion.", "The states at the Fermi level are averaged over about 0.1 eV.", "A label such as Se1 counts that element's sites, in the structure's order.", "The formation energy is relative to fcc Ag, trigonal Te and trigonal Se."], "structure": {"cell": {"a": 3.991, "b": 5.663, "c": 13.179}, "sites": [["Ag", "2a", 0, 0, 0], ["Te", "4i", 0, 0, 0.3435], ["Se", "2d", 0.5, 0, 0.5], ["Se", "4j", 0.5, 0, 0.1396]], "relaxed_in": "r²SCAN+rVV10", "before_relaxation": {"source": "a calculated one from the Alexandria database", "space_group": "Immm", "cell": {"a": 4.115, "b": 5.856, "c": 12.576}, "sites": [["Ag", "2a", 0, 0, 0], ["Te", "4i", 0, 0, 0.3374], ["Se", "2d", 0.5, 0, 0.5], ["Se", "4j", 0.5, 0, 0.1482]]}}, "values": {"formation_energy_eV_per_atom": 0.018, "energy_above_hull_meV_per_atom": 71, "cohesive_energy_eV_per_atom": 2.7, "band_gap_eV": 0.0, "states_at_fermi_level_per_eV_per_atom": 0.41, "unenhanced_sommerfeld_coefficient_mJ_per_K2_per_mol_of_atoms": 0.97, "density_g_per_cm3": 6.69, "volume_Å3_per_atom": 24.82, "magnetic_order": "none", "formation_energy_with_spin_orbit_eV_per_atom": 0.014, "band_gap_with_spin_orbit_eV": 0.0, "states_at_fermi_level_with_spin_orbit_per_eV_per_atom": 0.39, "dimensions_of_bonding": 2, "is_polar": false, "nearest_neighbours_Å": {"Ag–Se": 2.71, "Te–Se": 2.84}, "neighbours": {"Ag": "6 Se (4 at 2.71 and 2 at 2.83 Å) [AgSe₆ octahedron, angles 85 to 95°]", "Te": "4 Se (2 at 2.84 and 2 at 2.87 Å)", "Se1": "2 Ag at 2.83 Å and 4 Te at 2.87 Å", "Se2": "2 Ag at 2.71 Å and 2 Te at 2.84 Å"}, "shortest_distances_of_other_pairs_Å": {"Ag–Ag": 3.99}, "lowest_mixture_of_other_formulas": [{"formula": "AgSe2", "space_group": "Pa-3", "share_of_atoms": 0.5, "formation_energy_eV_per_atom": -0.088, "structure_is_by_analogy": true}, {"formula": "Te2Se", "space_group": "C2", "share_of_atoms": 0.5, "formation_energy_eV_per_atom": -0.019, "structure_is_from": "our own calculations"}], "energy_above_that_mixture_meV_per_atom": 71}, "notes_on_the_results": {"notes": ["Through its 6 Se, Ag shares edges with 2 Ag and 8 Te, and corners with 2 Ag (Ag–Se–Ag 180°). Through its 4 Se, Te shares edges with 4 Ag and 1 Te, and corners with 6 Te (Te–Se–Te 88 to 180°).", "The strongest bonds, judged by their lengths, form layers, and the shortest contact between those is Te–Se at 3.35 Å.", "Another structure of this formula, one from Alexandria in space group I4/mmm, lies 27 meV per atom below the crystal. That structure has a formation energy of −0.009 eV per atom and 25.4 Å³ per atom, and is listed with 6 atoms in its primitive cell. On its own mesh of k-points, that structure's gap is zero in r²SCAN+rVV10.", "No lower state came from starting with parallel spins."]}, "run_times": {"relaxation_and_ground_state": ["The learned potential PET-MAD, first guess at the structure, which DFT may not use (6 atoms): 15 s on 4 vCPUs (Intel Xeon).", "r²SCAN+rVV10 single point, 4 runs (6 atoms): from 9 s (64 k-points, spin-polarised) to 17 s (240 k-points, spin-polarised, light settings) on 4 vCPUs (Intel Xeon), summing to 49 s.", "r²SCAN+rVV10 relaxation, 2 runs (6 atoms, 8 steps): 11 s (576 k-points) and 51 s (243 k-points) on 16 vCPUs.", "r²SCAN+rVV10 single point with band energies (6 atoms, 320 k-points, bands at 249 k-points): 11 s on 16 vCPUs (Intel Xeon).", "r²SCAN+rVV10 single point with density of states (6 atoms, 135 k-points, 1,080-point k-mesh for the density of states): 26 s on 16 vCPUs (Intel Xeon).", "r²SCAN+rVV10+SOC single point with density of states (6 atoms, 135 k-points, 1,080-point k-mesh for the density of states): 30 s on 16 vCPUs (Intel Xeon).", "Together these used 39 vCPU-minutes."]}}